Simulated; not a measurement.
{"formula": "Na2SrCdAs2", "space_group": "Pmc2_1", "property": "relaxed structure and formation energy", "method": {"name": "r²SCAN+rVV10", "program": "dft"}, "notes": ["A learned potential took the relaxation's first steps, and DFT finished it. No distortion of lower symmetry was looked for, except any that an order of spins or orbitals brings, so the crystal may be unstable against one.", "The hull is built from a list of measured and predicted phases of these elements, in the same method. Most of those were relaxed by a learned potential and then loosely by DFT, which in a few left the potential's cell as it was.", "A label such as Na1 counts that element's sites, in the structure's order.", "Our list of phases has no other structure of this formula, so none was compared."], "caution": "Some of these results are doubtful; see the notes after them.", "structure": {"cell": {"a": 4.495, "b": 8.624, "c": 7.629}, "sites": [["Na", "2a", 0, 0.1665, 0], ["Na", "2b", 0.5, 0.0782, 0.3256], ["Sr", "2a", 0, 0.436, 0.3711], ["Cd", "2b", 0.5, 0.3067, 0.7135], ["As", "2a", 0, 0.1522, 0.6167], ["As", "2b", 0.5, 0.378, 0.0817]], "relaxed_in": "r²SCAN+rVV10", "before_relaxation": {"source": "a calculated one, made by putting other elements into a structure from the Materials Project or the Crystallography Open Database and relaxing it with the learned potential PET-OMat", "space_group": "Pmc2_1", "cell": {"a": 4.55, "b": 8.823, "c": 7.686}, "sites": [["Na", "2a", 0, 0.167, 0], ["Na", "2b", 0.5, 0.0813, 0.3263], ["Sr", "2a", 0, 0.4362, 0.373], ["Cd", "2b", 0.5, 0.3061, 0.7132], ["As", "2a", 0, 0.1524, 0.6141], ["As", "2b", 0.5, 0.3795, 0.0826]]}}, "values": {"formation_energy_eV_per_atom": -0.826, "energy_above_hull_meV_per_atom": 0, "cohesive_energy_eV_per_atom": 2.77, "band_gap_eV": 0.52, "gap_is_direct": true, "least_direct_gap_eV": 0.52, "density_g_per_cm3": 4.44, "volume_Å3_per_atom": 24.65, "magnetic_order": "none", "dimensions_of_bonding": 3, "is_polar": true, "nearest_neighbours_Å": {"Cd–As": 2.72, "Na–As": 2.89, "Sr–As": 3.08}, "neighbours": {"Na1": "4 As (1 at 2.89, 1 at 2.93 and 2 at 2.96 Å), 4 Na (2 at 3.36 and 2 at 3.44 Å) and 2 Cd at 3.36 Å [NaAs₄ tetrahedron, angles 99 to 121°]", "Na2": "5 As (1 at 3.19, 2 at 3.22 and 2 at 3.40 Å), 4 Na (2 at 3.36 and 2 at 3.44 Å) and 1 Cd at 3.43 Å", "Sr": "5 As (1 at 3.08, 2 at 3.19 and 2 at 3.20 Å) and 2 Cd at 3.38 Å", "Cd": "4 As (2 at 2.72, 1 at 2.88 and 1 at 2.90 Å), 3 Na (2 at 3.36 and 1 at 3.43 Å) and 2 Sr at 3.38 Å [CdAs₄ tetrahedron, angles 98 to 112°]", "As1": "2 Cd at 2.72 Å, 6 Na at 2.89 to 3.40 Å and 1 Sr at 3.08 Å", "As2": "2 Cd at 2.88 and 2.90 Å, 3 Na (2 at 2.96 and 1 at 3.19 Å) and 4 Sr (2 at 3.19 and 2 at 3.20 Å)"}, "shortest_distances_of_other_pairs_Å": {"Na–Sr": 3.57, "Sr–Sr": 3.97}, "lowest_mixture_of_other_formulas": [{"formula": "Sr2CdAs2", "space_group": "Cmc2_1", "share_of_atoms": 0.417, "formation_energy_eV_per_atom": -1.153, "structure_is_from": "the Materials Project"}, {"formula": "Na3As", "space_group": "P6_3/mmc", "share_of_atoms": 0.333, "formation_energy_eV_per_atom": -0.544, "structure_is_from": "the Materials Project"}, {"formula": "NaCdAs", "space_group": "Pnma", "share_of_atoms": 0.25, "formation_energy_eV_per_atom": -0.495, "structure_is_from": "the Materials Project"}], "energy_above_that_mixture_meV_per_atom": -40}, "notes_on_the_results": {"notes": ["With a gap as narrow as this crystal's, r²SCAN+rVV10 can put the wrong valley lowest, as it does in Ge.", "Through its 4 As, Na1 shares edges with 4 Na, 2 Sr and 2 Cd, and corners with 6 Na (Na–As–Na 99 to 134°), 6 Sr and 4 Cd. Through its 5 As, Na2 shares edges with 8 Na, 2 Sr and 2 Cd, and corners with 6 Na (Na–As–Na 132 to 134°), 4 Sr and 6 Cd. Through its 5 As, Sr shares edges with 4 Na, 4 Sr and 4 Cd, and corners with 10 Na, 4 Sr (Sr–As–Sr 140°) and 2 Cd. Through its 4 As, Cd shares edges with 4 Na and 4 Sr, and corners with 10 Na, 2 Sr and 4 Cd (Cd–As–Cd 112 to 123°).", "The formation energy is relative to bcc Na, fcc Sr (ferromagnetic in r²SCAN+rVV10, unlike the real metal; the moments lower that metal by about 8 meV per Sr atom), hcp Cd and grey As.", "The relaxed crystal is itself among the listed phases, one from Alexandria.", "No moments survive from a start with parallel spins.", "The band gap is direct, at Γ.", "At its size, the gap in r²SCAN+rVV10 is typically 20 to 40% too narrow, by our tests, and can be under half the real one."], "on_the_method": {"known_error": "On compounds with a large volume per atom in our tests, it missed measured formation enthalpies by 0.06 eV per atom and volumes by 1.7% on average. Its competing phases and elements may have used any of our builds. Put on one zero, their energies agreed within 0.13 meV per atom in nine of ten, but about one magnetic run in fifty ended in another state."}}, "run_times": {"relaxation_and_ground_state": ["The learned potential PET-MAD, first guess at the structure, which DFT may not use (12 atoms): 13 s on 4 vCPUs (AMD EPYC).", "r²SCAN+rVV10 single point, 2 runs (12 atoms): 20 s (45 k-points, spin-polarised) and 21 s (144 k-points) on 4 vCPUs (AMD EPYC).", "r²SCAN+rVV10 single point (12 atoms, 192 k-points): 11 s on 16 vCPUs (AMD EPYC).", "r²SCAN+rVV10 relaxation (12 atoms, 60 k-points, 5 steps): 12 s on 16 vCPUs (AMD EPYC).", "r²SCAN+rVV10 single point with band energies (12 atoms, 72 k-points, bands at 111 k-points): 15 s on 16 vCPUs (AMD EPYC).", "r²SCAN+rVV10 single point with band energies (12 atoms, 72 k-points, bands at 4 k-points): 14 s on 4 vCPUs (AMD EPYC).", "Together these used 15 vCPU-minutes."]}}